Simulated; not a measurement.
{"material": "GaN with Sc on 25% of the cation sites, stress-free", "series": ["GaN with n Sc on cation sites, in a cell of 48 formula units, stress-free: the number n changes", "GaN with 12 X on cation sites, in a cell of 48 formula units, stress-free: the element X changes", "GaN with 12 Sc on cation sites, in a cell of 48 formula units, stress-free: the dopants' arrangement changes"], "method": "Plane-wave PAW DFT in our DFT code, with static nuclei, in a neutral periodic cell of 48 formula units, Ga36Sc12N48. Structures were searched with the learned potential PET-MAD, which also proposed the steps, and relaxed on r²SCAN+rVV10's forces at the k-point (¼, ¼, ¼). Values in r²SCAN, PBEsol and LDA are each relaxed again in that functional, on its own lattice, and HSE06's are single points on the r²SCAN+rVV10 structures. Energies, gaps and charges are taken on four k-points that include Γ, after a search for lower electronic states, which also tries spin in the main method, and in the others if the gap is narrow. A gap is between the last filled and the first empty level there, a defect's included. The smooth cutoff is centred at 570 eV, or 510 eV in HSE06. The cell's size and c/a are free, and it keeps its hexagonal or cubic shape. The cations are in one fixed quasi-random arrangement. Coordinations are Hoppe's effective ones, with their weighted bond lengths. The layered structure is the wurtzite's own cell, relaxed with each column's mean buckling held at zero, so it needn't be a minimum. Rock salt and zinc blende have a quasi-random arrangement of their own. Two cells' levels are lined up by the mean electrostatic potential at their N atoms. There is no vibrational, surface or interface energy.", "known_errors": ["The checks against measurements give mean differences, for r²SCAN+rVV10 unless another method is named. Our marks were set beforehand. A value's is in brackets, and changes between compositions or stresses have to be within 50% of their size, with 80% going the right way.", "The lattice constant a, against AlScN and GaScN films: 0.8% off on 13 values (mark 1%); the changes are 31% off; 9 of 9 go the right way. This met our marks.", "The ratio c/a, against AlScN, AlBN, GaScN and ZnMgO films: 0.9% off on 20 values (mark 1.5%); the changes are 33% off; 12 of 12 go the right way. This met our marks.", "The HSE06 gap, against AlScN, AlBN, AlYN and ZnMgO films: 12% off on 13 values (mark 10%); the changes are 39% off; 7 of 8 go the right way. This missed our marks.", "The dopant's share past which rock salt is lower than wurtzite, against where it first appears in films: 33% off on 4 values (mark 25%). This missed our marks. It's 49% against 35 to 40% in AlScN, 37% against 58% in ZnMgO, and 19% against 30% in AlCrN.", "Other dopants weren't checked, nor the effects of vacancies or strain.", "VASP's r²SCAN+rVV10 differs by 1% on 7 energies (of 339 meV per formula unit on average).", "In undoped crystals, on 33 energies (of 350 meV per formula unit on average), the differences from the RPA are 3% for r²SCAN+rVV10, 5% for r²SCAN, 9% for PBEsol, 6% for LDA and 4% for HSE06.", "A doped cell's stress-free phases are searched twice, the second time harder. So a lower form may remain.", "Another quasi-random arrangement of the dopants changed 36 energies between phases by 5% on average, and 27 meV per formula unit at most."], "energy_over_the_wurtzite_phase_meV_per_formula_unit": {"layered hexagonal (held flat)": {"r²SCAN+rVV10": 268.2, "r²SCAN": 278.8, "PBEsol": 248.3, "LDA": 252.1, "HSE06": 276.1, "methods_agree_on_the_sign": "yes"}, "rock salt": {"r²SCAN+rVV10": 472.4, "r²SCAN": 528.8, "PBEsol": 446.8, "LDA": 443.6, "HSE06": 536.8, "methods_agree_on_the_sign": "yes"}, "zinc blende": {"r²SCAN+rVV10": 51.9, "r²SCAN": 51.6, "PBEsol": 46.8, "LDA": 47.1, "HSE06": 56.6, "methods_agree_on_the_sign": "yes"}}, "lowest_of_these": {"r²SCAN+rVV10": "wurtzite", "r²SCAN": "wurtzite", "PBEsol": "wurtzite", "LDA": "wurtzite", "HSE06": "wurtzite"}, "changes": {"from": "GaN, stress-free", "the layered hexagonal (held flat) phase's energy over the wurtzite phase's, in meV per formula unit": {"r²SCAN+rVV10": -222.0, "r²SCAN": -216.6, "PBEsol": -219.8, "LDA": -234.9, "HSE06": -213.6, "methods_agree_on_the_sign": "yes"}, "the rock salt phase's energy over the wurtzite phase's, in meV per formula unit": {"r²SCAN+rVV10": -418.9, "r²SCAN": -418.3, "PBEsol": -413.7, "LDA": -437.0, "HSE06": -418.3, "methods_agree_on_the_sign": "yes"}, "the zinc blende phase's energy over the wurtzite phase's, in meV per formula unit": {"r²SCAN+rVV10": 38.2, "r²SCAN": 37.6, "PBEsol": 35.2, "LDA": 36.3, "HSE06": 37.7, "methods_agree_on_the_sign": "yes"}, "the wurtzite phase's gap, in eV": {"r²SCAN+rVV10": 0.46, "r²SCAN": 0.47, "PBEsol": 0.49, "LDA": 0.46, "HSE06": 0.4, "methods_agree_on_the_sign": "yes"}, "the wurtzite phase's last filled and first empty levels, in eV": {"HSE06": [-0.53, -0.14]}}, "phases": {"wurtzite": {"search": "PET-MAD relaxed 51 starts, of which 51 kept this phase, and r²SCAN+rVV10 refined 2.", "r²SCAN+rVV10": {"a_A": 3.267, "c_A": 5.192, "c_over_a": 1.589, "mean_u": 0.3835, "least_and_most_buckling_of_a_column_A": [0.47, 0.66], "volume_per_cation_site_A3": 24.0, "by_element": {"Ga": {"coordination": 4.0, "bond_A": 1.955, "bader_charge_e": 1.65}, "Sc": {"coordination": 4.0, "bond_A": 2.075, "bader_charge_e": 1.9}, "N": {"coordination": 3.9, "bond_A": 1.978, "bader_charge_e": -1.71}}}, "r²SCAN": {"a_A": 3.273, "c_A": 5.206}, "PBEsol": {"a_A": 3.268, "c_A": 5.197}, "LDA": {"a_A": 3.239, "c_A": 5.148}, "gap_eV": {"r²SCAN+rVV10": 2.83, "r²SCAN": 2.83, "PBEsol": 2.38, "LDA": 2.59, "HSE06": 3.66}}, "layered hexagonal (held flat)": {"r²SCAN+rVV10": {"a_A": 3.414, "c_A": 4.572, "c_over_a": 1.339, "mean_u": 0.5, "least_and_most_buckling_of_a_column_A": [0.0, 0.0], "volume_per_cation_site_A3": 23.07, "by_element": {"Ga": {"coordination": 3.9, "bond_A": 1.983, "bader_charge_e": 1.68}, "Sc": {"coordination": 4.6, "bond_A": 2.119, "bader_charge_e": 1.9}, "N": {"coordination": 4.0, "bond_A": 2.015, "bader_charge_e": -1.74}}}, "r²SCAN": {"a_A": 3.417, "c_A": 4.599}, "PBEsol": {"a_A": 3.417, "c_A": 4.572}, "LDA": {"a_A": 3.388, "c_A": 4.524}, "gap_eV": {"r²SCAN+rVV10": 2.04, "r²SCAN": 2.02, "PBEsol": 1.6, "LDA": 1.82, "HSE06": 2.81}, "last_filled_and_first_empty_levels'_shifts_from_the_wurtzite_phase_eV": {"HSE06": [0.81, -0.03]}}, "rock salt": {"search": "PET-MAD relaxed 51 starts, of which 51 kept this phase, and r²SCAN+rVV10 refined 2.", "r²SCAN+rVV10": {"a_A": 4.289, "volume_per_cation_site_A3": 19.72, "by_element": {"Ga": {"coordination": 5.9, "bond_A": 2.124, "bader_charge_e": 1.72}, "Sc": {"coordination": 6.0, "bond_A": 2.192, "bader_charge_e": 1.92}, "N": {"coordination": 5.9, "bond_A": 2.139, "bader_charge_e": -1.77}}}, "r²SCAN": {"a_A": 4.298}, "PBEsol": {"a_A": 4.292}, "LDA": {"a_A": 4.253}, "gap_eV": {"r²SCAN+rVV10": 2.01, "r²SCAN": 1.98, "PBEsol": 1.47, "LDA": 1.54, "HSE06": 2.74}, "last_filled_and_first_empty_levels'_shifts_from_the_wurtzite_phase_eV": {"HSE06": [0.55, -0.36]}}, "zinc blende": {"search": "PET-MAD relaxed 51 starts, of which 51 kept this phase, and r²SCAN+rVV10 refined 2.", "r²SCAN+rVV10": {"a_A": 4.583, "volume_per_cation_site_A3": 24.07, "by_element": {"Ga": {"coordination": 4.0, "bond_A": 1.958, "bader_charge_e": 1.63}, "Sc": {"coordination": 4.0, "bond_A": 2.069, "bader_charge_e": 1.88}, "N": {"coordination": 3.9, "bond_A": 1.98, "bader_charge_e": -1.69}}}, "r²SCAN": {"a_A": 4.593}, "PBEsol": {"a_A": 4.586}, "LDA": {"a_A": 4.544}, "gap_eV": {"r²SCAN+rVV10": 2.8, "r²SCAN": 2.8, "PBEsol": 2.36, "LDA": 2.57, "HSE06": 3.62}, "last_filled_and_first_empty_levels'_shifts_from_the_wurtzite_phase_eV": {"HSE06": [-0.15, -0.18]}}}, "r²SCAN+rVV10_structure_of_the_wurtzite_phase": {"cell_A": [[9.801, 0.0, 0.0], [0.0, 11.317, 0.0], [0.0, 0.0, 10.385]], "fractional_positions": {"Ga": "0.9989 0.0034 0.9999; 0.1627 0.2514 0.0011; 0.9992 0.1641 0.2511; 0.1626 0.4134 0.2487; 0.9948 0.0008 0.5019; 0.1562 0.2526 0.5011; 0.9956 0.1686 0.7515; 0.1603 0.4165 0.7522; 0.9994 0.4989 0.9993; 0.0017 0.6693 0.2528; 0.1585 0.9181 0.2548; 0.9956 0.4986 0.5028; 0.1583 0.7517 0.5042; 0.9927 0.6648 0.7484; 0.1605 0.9192 0.7481; 0.3306 0.1722 0.2589; 0.5030 0.4109 0.2554; 0.5074 0.2487 0.5010; 0.3331 0.4975 0.0054; 0.5013 0.7486 0.9975; 0.5057 0.9199 0.2546; 0.5084 0.7504 0.5037; 0.5030 0.9145 0.7474; 0.8354 0.2487 0.0003; 0.6688 0.1622 0.2555; 0.6728 0.9980 0.5035; 0.8338 0.2496 0.5030; 0.6737 0.1650 0.7488; 0.8368 0.4168 0.7528; 0.6667 0.5019 0.9987; 0.8370 0.7489 0.0000; 0.8370 0.9186 0.2524; 0.6749 0.5012 0.5042; 0.8341 0.7503 0.5015; 0.6750 0.6703 0.7525; 0.8387 0.9156 0.7494", "Sc": "0.1571 0.7503 0.9938; 0.3301 0.0007 0.0063; 0.5020 0.2538 0.0016; 0.3330 0.9962 0.4854; 0.3285 0.1647 0.7399; 0.5047 0.4183 0.7430; 0.3318 0.6711 0.2464; 0.3289 0.4965 0.4894; 0.3328 0.6678 0.7439; 0.6723 0.9960 0.9948; 0.8355 0.4135 0.2460; 0.6688 0.6699 0.2450", "N": "0.9996 0.0023 0.1893; 0.1634 0.2483 0.1911; 0.9966 0.1645 0.4398; 0.1502 0.4122 0.4353; 0.9978 0.0047 0.6896; 0.1516 0.2553 0.6881; 0.9989 0.1684 0.9403; 0.1655 0.4169 0.9423; 0.0088 0.5069 0.1865; 0.1582 0.7577 0.1929; 0.9976 0.6638 0.4422; 0.1503 0.9126 0.4413; 0.9987 0.5005 0.6914; 0.1525 0.7543 0.6942; 0.9874 0.6574 0.9344; 0.1581 0.9239 0.9354; 0.3316 0.0027 0.2143; 0.5014 0.2451 0.2033; 0.3305 0.1797 0.4494; 0.5141 0.4136 0.4458; 0.3327 0.9873 0.6875; 0.5110 0.2430 0.6892; 0.3260 0.1721 0.9405; 0.5001 0.4266 0.9419; 0.3341 0.4888 0.1989; 0.5002 0.7623 0.1847; 0.3327 0.6781 0.4508; 0.5156 0.9118 0.4415; 0.3226 0.4939 0.6869; 0.5137 0.7513 0.6907; 0.3369 0.6618 0.9488; 0.4977 0.9095 0.9347; 0.6696 0.9996 0.1960; 0.8332 0.2386 0.1884; 0.6707 0.1632 0.4442; 0.8337 0.4145 0.4461; 0.6715 0.9986 0.6938; 0.8339 0.2518 0.6912; 0.6755 0.1696 0.9355; 0.8334 0.4149 0.9444; 0.6587 0.4956 0.1862; 0.8446 0.7564 0.1880; 0.6703 0.6649 0.4450; 0.8346 0.9153 0.4413; 0.6813 0.5077 0.6922; 0.8352 0.7529 0.6891; 0.6699 0.6683 0.9439; 0.8464 0.9100 0.9364"}}, "run_times": ["one phase's search with PET-MAD, and its r²SCAN+rVV10 relaxations in our DFT code, 4 runs (96 atoms): 108 to 198 s each on 4 vCPUs (AMD EPYC).", "one phase's search with PET-MAD, and its r²SCAN+rVV10 relaxations in our DFT code, 2 runs (96 atoms): 152 to 174 s each on 8 vCPUs (AMD EPYC).", "one route's r²SCAN+rVV10 relaxations and elastic bands in our DFT code, with starts and steps from PET-MAD (96 atoms): 686 s on 4 vCPUs (AMD EPYC).", "r²SCAN+rVV10 single points in our DFT code, with a search for lower electronic states and Bader charges (96 atoms): 543 s on 8 vCPUs (AMD EPYC).", "the phases, bands and saddle relaxed again in r²SCAN, in our DFT code, with steps from PET-MAD (96 atoms): 645 s on 4 vCPUs (AMD EPYC).", "r²SCAN single points in our DFT code, with a search for lower electronic states (96 atoms): 283 s on 8 vCPUs (AMD EPYC).", "the phases, bands and saddle relaxed again in PBEsol, in our DFT code, with steps from PET-MAD (96 atoms): 427 s on 4 vCPUs (AMD EPYC).", "PBEsol single points in our DFT code, with a search for lower electronic states (96 atoms): 74 s on 8 vCPUs (AMD EPYC).", "the phases, bands and saddle relaxed again in LDA, in our DFT code, with steps from PET-MAD (96 atoms): 524 s on 4 vCPUs (AMD EPYC).", "LDA single points in our DFT code, with a search for lower electronic states (96 atoms): 74 s on 8 vCPUs (AMD EPYC).", "HSE06 single points in our DFT code, with a search for lower electronic states (96 atoms): 56 s on one H200."]}